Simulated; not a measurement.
{"property": "binding of a point defect to a dislocation", "host": "Si", "host_structure": "diamond-cubic", "dislocation": "Lomer edge dislocation", "burgers_vector": "1/2⟨110⟩, 3.85 Å long", "line": "⟨110⟩", "glide_plane": "{001}", "form": "5/7 ring (rings as seen along the line)", "defect": "Mg in place of Si", "series": ["Substitutes for Si, and its vacancy, at the Lomer edge dislocation in Si, by defect", "Mg in place of Si at the dislocations of Si, by dislocation", "Substitutional Mg at the Lomer edge dislocation in diamond-cubic elements, by host"], "definition": "The defect's energy in the perfect crystal less that at its best place found at the core, each over the same cell without it, so that a positive value means attraction. The defect is defined by the atoms added and removed, and may take any shape. The main value has the Fermi level at the middle of each method's own gap, and on each side the charge that HSE06 makes stable there, among those found. The cores' own bands keep their filling.", "cell": "A periodic cell of 560 atoms, 15.4 Å long along the line, has two straight dislocations of opposite sign. Each lies 19 Å from the nearest other, and the cell was strained to cancel its mean stress, except along the line. One dislocation takes the defect.", "method": "Plane-wave PAW DFT in our DFT code, at 0 K, with no vibrations or spin–orbit coupling. Every run has a cutoff of 330 eV (the middle of its fade, and below the program's default for many elements) and Gaussian smearing of 0.01 eV. r²SCAN relaxed the structures, at its own lattice. The values in HSE06 and a dielectric-dependent r²SCAN hybrid (8.5% exact exchange, which is 1/ε∞ in r²SCAN) are single points on those. Each supercell's energy follows our DFT code's search for lower electronic states, magnetic ones included. The reference is a perfect supercell of 576 atoms with the same length along the line. Forces are under 0.02 eV/Å, at the k-point (¼, ¼, ¼). Charged cells have Kumagai and Oba's correction, with r²SCAN's static permittivity (a mean of 11.7), and the two cells are aligned by the potential at the atoms farthest from the cores. A charge counts only where our own test finds its carriers bound to the defect, and not spread through the cell or along a core. A carrier that only a hybrid's own relaxation would trap is missed.", "search": "At the core the learned potential PET-MAD made 65 relaxations, from unlike sites and from random leaps. At each charge of the main search another learned potential relaxed 45 starts. DFT relaxed 9 structures: the lowest of those and some sites picked for their strain or bonding, and at other charges its own lowest and some with a bond opened. The perfect crystal was searched likewise, with 7 in DFT.", "known_errors": "This kind of calculation missed its small check against measurements. In Si, r²SCAN binds neutral O 44% and neutral B 90% more strongly than measured, and neutral Au 53% more weakly, though measurements average over sites. A weaker check of sites, mostly against images of nitride alloys, passed with 9 of 10: in eight cases in GaN, AlN and diamond (four from one experiment) r²SCAN puts the solute on the observed side of the core, as its size alone would, and in GaN it picks the dislocation that gathers more Al, but not the one that gathers more Mg. Binding energies in other hosts, and the charge levels, are unchecked. In 15 repeats, a cell with 1.8 times the atoms changed r²SCAN's binding by 0.025 eV (3%) on average, and by up to 0.08 eV (20%) for a charged dopant in GaAs. In 5, a longer line changed it by 0.016 eV (1%) on average. In 29 random cases, two searches from different seeds, one twice as wide and neither with exchanges of atoms, gave main values within 0.05 eV in 25. For a vacancy and an interstitial in SiC they differed by 0.6 and 0.7 eV (19 and 66%). In 6 cases the energy at some charge differed by over 0.1 eV, so the other charges and the levels are less sure. On 67 bindings in 14 semiconductors, r²SCAN in VASP differed by 0.024 eV (2%) on average, and at most by 0.18 eV (43%), for Cu in InP. That leaves out five in which VASP ended in another spin state, and those in which it gave no value. In 58 tests of r²SCAN, PBEsol and RPBE on small cells, these settings gave forces within 0.5% of those at 600 eV with the default cores.", "doubts": ["Some of these results are doubtful; see the notes after them."], "charge": {"at_the_core": -1, "in_the_perfect_crystal": -1}, "binding_energy_eV": {"r²SCAN": 1.95, "HSE06": 1.98, "dielectric-dependent r²SCAN hybrid": 2.0}, "by_charge": {"+2": {"r²SCAN at the core": "not calculated", "r²SCAN in the perfect crystal": "leaves holes in a band"}, "+1": {"r²SCAN at the core": "not calculated", "r²SCAN in the perfect crystal": "4 Si at 2.59 Å, 3.0 μB"}, "0": {"r²SCAN at the core": "5 Si at 2.56–3.10 Å, 0.0 μB, and metastable, as freeing carriers to a band gains 0.31 eV", "r²SCAN in the perfect crystal": "4 Si at 2.52–2.60 Å, 2.0 μB"}, "−1": {"r²SCAN at the core": "4 Si at 2.66–2.71 Å, 1.0 μB", "r²SCAN in the perfect crystal": "4 Si at 2.51–2.62 Å, 1.0 μB", "binding_eV": {"r²SCAN": 1.95, "HSE06": 1.98}}, "−2": {"r²SCAN at the core": "4 Si at 2.60–2.67 Å, 0.0 μB", "r²SCAN in the perfect crystal": "4 Si at 2.50–2.51 Å, 0.0 μB", "binding_eV": {"r²SCAN": 2.09, "HSE06": 2.13}}}, "charge_levels": {"about": "Transitions between the charges that count, in eV above the perfect crystal's valence edge, so with no shallow, hydrogen-like ones. HSE06 has only the charges that r²SCAN makes stable in or near its gap, at the core or in the crystal. The core's are given only within the window in which the clean core stays neutral, as judged by the clean array's bands and by opening a bond to trap two carriers.", "r²SCAN": {"crystal's_gap": 0.77, "in_the_perfect_crystal": {"+1/0": 0.08, "0/−1": 0.28, "−1/−2": 0.6}, "window": [0.21, 0.54], "at_the_core": {"−1/−2": 0.46}, "binding_eV_with_the_Fermi_level_at_the_window's_ends": [1.88, 2.03]}, "HSE06": {"crystal's_gap": 1.15, "in_the_perfect_crystal": {"+1/0": 0.24, "0/−1": 0.45, "−1/−2": 0.81}, "window": [0.23, 0.93], "at_the_core": {"−1/−2": 0.66}, "binding_eV_with_the_Fermi_level_at_the_window's_ends": [1.76, 2.13]}}, "by_place": {"about": "r²SCAN's binding at each unlike place that it relaxed, with the charge 0 there and in the perfect crystal. It leaves out 2 where the defect didn't hold that charge or the other dislocation changed, which may be lower. ", "columns": ["x from the core's middle (Å)", "y", "the clean site's volume (% over the crystal's)", "nearest atoms", "binding (eV)"], "rows": [[-4.2, 1.0, 1.9, "5 Si at 2.56–3.10 Å, with 0 μB, for 2 in the crystal"], [-1.9, -1.8, 10.8, "4 Si at 2.58–2.77 Å, with 0 μB, for 2 in the crystal", 1.31], [-9.6, -7.5, -0.1, "4 Si at 2.53–2.60 Å", 0.23, "between the dislocations"], [-0.9, 3.8, -10.9, "7 Si at 2.54–3.16 Å, with 0 μB, for 2 in the crystal", 0.0]]}, "structures_in_r²SCAN": {"about": "Of the main states. Atoms are given in Å from the guest, with z along the line, and at the core y normal to {001}. The crystal's nearest neighbours are 2.36 Å apart. A Löwdin charge depends on its basis, and suits only a comparison of the two places.", "clean_core": {"period_ang": 3.85, "in_7.70_ang_of_line": {"rings_of_3_4_5_or_7_atoms": {"5": 4, "7": 4}, "atoms_without_their_four_usual_neighbours": {}}, "shortest_and_longest_bonds_ang": {"Si–Si": [2.27, 2.56]}, "least_and_greatest_bond_angle_deg": [96, 129]}, "at_the_core": {"ang_from_the_core's_middle": 2.8, "side": "away from the extra half-plane (stretched)", "clean_site's_Voronoi_volume_percent_over_the_crystal's": 20.7, "clean_site's_neighbours": {"Si": 4}, "electron's_potential_energy_at_the_clean_site_over_the_far_atoms'_eV": -0.7, "nearest_atoms": "4 Si at 2.66–2.71 Å", "ang_off_its_site": 0.25, "host_atoms_that_moved_over_0.3_bonds": 0, "Lowdin_charge_e": 1.34, "moment_added_to_the_cell_muB": 1.0, "guest's_Hirshfeld_moment_muB": 0.09, "charge_correction_eV": 0.06, "atoms": ["Mg 0.00 0.00 0.00", "Si -2.44 1.05 0.00", "Si 2.44 1.05 0.00", "Si 0.00 -1.86 1.96", "Si 0.00 -1.86 -1.97", "Si 0.00 -0.26 3.80", "Si 0.00 -0.26 -3.80", "Si -2.75 2.36 1.92", "Si 2.75 2.36 1.92", "Si -2.75 2.36 -1.92", "Si 2.75 2.36 -1.92", "Si -1.98 -3.21 1.94", "Si 1.98 -3.21 1.94", "Si 1.98 -3.21 -1.94"]}, "in_the_perfect_crystal": {"nearest_atoms": "4 Si at 2.51–2.62 Å", "ang_off_its_site": 0.02, "host_atoms_that_moved_over_0.3_bonds": 0, "Lowdin_charge_e": 1.37, "moment_added_to_the_cell_muB": 1.0, "guest's_Hirshfeld_moment_muB": 0.1, "charge_correction_eV": 0.06, "atoms": ["Mg 0.00 0.00 0.00", "Si 0.03 2.51 -0.04", "Si -2.35 -0.87 -0.05", "Si 1.23 -0.87 2.02", "Si 1.25 -0.88 -2.13", "Si 0.03 -0.02 3.84", "Si -3.35 -0.03 1.89", "Si -1.09 3.17 1.89", "Si -0.01 0.01 -3.88", "Si 3.38 0.00 -1.93", "Si -1.11 3.19 -1.94", "Si 1.12 -3.20 -1.93", "Si -3.38 -0.02 -1.94", "Si 2.24 3.20 -0.01", "Si -2.27 -3.18 -0.01", "Si 3.38 -0.02 1.96", "Si 1.15 -3.18 1.96"]}}, "notes_on_the_results": {"doubts": ["So whatever happens over about 5 Å from a core may owe more to the cell than to a lone dislocation."]}, "run_times": ["r²SCAN relaxation of the host alone in the dipole's cell, with a search for lower electronic states, in our DFT code (560 atoms): 302 s on 32 vCPUs (AMD EPYC).", "a search of a defect's sites and shapes, with the learned potential PET-MAD, 2 runs (560 to 576 atoms): 199 to 282 s each on 16 vCPUs (AMD EPYC, Intel Xeon).", "r²SCAN relaxation of the defect in the dipole's cell, with a search for lower electronic states, in our DFT code, 9 runs (560 atoms): 468 to 3,113 s each on 32 vCPUs (AMD EPYC, Intel Xeon).", "relaxations with a learned potential, and not DFT, 9 runs (560 to 576 atoms): 3 to 10 s each on one shared H100.", "HSE06 single point of the defect in the dipole's cell, with a search for lower electronic states, in our DFT code, 3 runs (560 atoms): 48 to 49 s each on one H100.", "HSE06 single point of the host alone in the dipole's cell, with a search for lower electronic states, in our DFT code (560 atoms): 49 s on one H100.", "r²SCAN relaxation of carriers that the clean core traps, in the dipole's cell, with a search for lower electronic states, in our DFT code, 2 runs (560 atoms): 529 to 591 s each on 32 vCPUs (AMD EPYC).", "dielectric-dependent r²SCAN hybrid single point of the defect in the dipole's cell, with a search for lower electronic states, in our DFT code (560 atoms): 64 s on one H100.", "dielectric-dependent r²SCAN hybrid single point of the host alone in the dipole's cell, with a search for lower electronic states, in our DFT code (560 atoms): 56 s on one H200.", "r²SCAN relaxation of the host alone in the perfect supercell, with a search for lower electronic states, in our DFT code (576 atoms): 321 s on 32 vCPUs (AMD EPYC).", "r²SCAN relaxation of the defect in the perfect supercell, with a search for lower electronic states, in our DFT code, 5 runs (576 atoms): 412 to 10,316 s each on 32 vCPUs (AMD EPYC, Intel Xeon).", "r²SCAN relaxation of the defect in the perfect supercell, with a search for lower electronic states, in our DFT code, 2 runs (576 atoms): 183 to 462 s each on one H100.", "HSE06 single point of the defect in the perfect supercell, with a search for lower electronic states, in our DFT code, 4 runs (576 atoms): 52 to 184 s each on one H100.", "HSE06 single point of the host alone in the perfect supercell, with a search for lower electronic states, in our DFT code (576 atoms): 47 s on one H100.", "dielectric-dependent r²SCAN hybrid single point of the defect in the perfect supercell, with a search for lower electronic states, in our DFT code (576 atoms): 73 s on one H100.", "dielectric-dependent r²SCAN hybrid single point of the host alone in the perfect supercell, with a search for lower electronic states, in our DFT code (576 atoms): 56 s on one H200."]}